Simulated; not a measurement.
{"formula": "Zr2NiAl3", "space_group": "P6_3/mmc", "property": "a calculation that gave no result", "of": {"calculation": "magnetocrystalline anisotropy", "settings": {"functional": "r2SCAN", "self-consistent": false}}, "method": {"name": "magnetocrystalline anisotropy, for the crystal as relaxed in r²SCAN", "program": "dft"}, "notes": ["The remaining notes are on the crystal's structure and ground state.", "r²SCAN can give a metal moments that are too large, or that the real one lacks, and can choose the wrong order."], "structure": {"cell": {"a": 5.287, "c": 8.205}, "sites": [["Zr", "4f", "1/3", "2/3", 0.0656], ["Ni", "2a", 0, 0, 0], ["Al", "6h", 0.8339, 0.6678, 0.25]], "relaxed_in": "r²SCAN", "starting_structure": "a calculated one from the Alexandria database"}, "ground_state": {"method": "r²SCAN", "program": "dft", "energy_above_hull_meV_per_atom": 9, "magnetic_order": "ferromagnetic"}, "notes_on_the_results": {"notes": ["The anisotropy is not settled, since the spins' response to spin–orbit coupling could not be solved."]}, "run_times": {"this_calculation": ["r²SCAN single point with force-theorem magnetic anisotropy, stopped by an error, 2 runs (12 atoms, 245 k-points, spin-polarised): 33 to 57 s each on 16 vCPUs (Intel Xeon)."]}}